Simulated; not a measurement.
{"formula": "YAg2Zn", "space_group": "Cmcm", "property": "Bader charges", "method": {"name": "r²SCAN, with Bader's analysis of the density", "program": "our DFT code", "known_error": "In our tests on over 100 crystals, our DFT code's and VASP's mean charges of an element differed by 0.01 e in the median, and by about 0.3 e at most, in perchlorates, where our DFT code's match a calculation with all the electrons."}, "notes": ["Sites are numbered by element in the order of the structure's list, and are given only where an element's atoms differ by 0.05 e or more.", "A Bader charge is not an oxidation state: in a salt it's usually smaller, and in an alloy it also counts how the atoms share the space.", "Our own script averages the atoms' charges, and gives any maximum of the density on a bond between two like atoms of a non-metal or metalloid to those atoms.", "Electrons between the atoms, as in an electride, count as an atom's unless the density has a maximum there."], "structure": {"cell": {"a": 3.58, "b": 19.934, "c": 4.541}, "sites": [["Y", "4c", 0, 0.1007, 0.25], ["Ag", "4c", 0, 0.4632, 0.25], ["Ag", "4c", 0, 0.7353, 0.25], ["Zn", "4c", 0, 0.3343, 0.25]], "relaxed_in": "r²SCAN", "starting_structure": "a calculated one from the Alexandria database"}, "values": {"mean_charges_e": {"Y": 1.69, "Ag": -0.7, "Zn": -0.28}, "charges_of_unlike_sites_e": {"Ag1": -0.93, "Ag2": -0.48}, "mean_basin_volumes_Å3": {"Y": 16.8, "Ag": 23.1, "Zn": 18.1}}, "ground_state": {"method": "r²SCAN", "program": "our DFT code", "energy_above_hull_meV_per_atom": 86, "magnetic_order": "none"}, "run_times": {"this_property": ["Our DFT code, r²SCAN single point with Bader charges (8 atoms, 540 k-points): 39 s on 4 vCPUs (Intel Xeon)."]}}